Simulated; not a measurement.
{"formula": "GdInO3", "space_group": "P6_3cm", "property": "core-level shift in X-ray photoemission", "of": {"line": "O 1s", "reference": "IrO₂, in space group 136"}, "method": {"name": "r²SCAN without spin–orbit coupling, with a core electron taken out of one atom in a supercell of 90 atoms, and the valence electrons relaxed (ΔSCF). Our own script subtracts the reference crystal's result", "program": "VASP 6.6.1, with our DFT code and pydefect 0.10.1 for a charged supercell's images", "known_error": "Our only tests on magnets were ten lines of Fe, Co, Ni, NiO, Co₃Sn₂S₂, CuBi₂O₄ and VN (to which r²SCAN gives moments), of which divalent Cu's lay 1.5 eV below the measured one, and the others from 0.7 below to 0.4 above, while in ionic oxides without moments most lines were about 1 eV too high."}, "notes": ["The spins were started in the crystal's ferrimagnetic order. The reference, IrO₂, is calculated with no moments allowed, so any shift includes what the moments themselves do.", "The hole leaves the supercell charged. The screening part includes a correction of +0.40 eV for its periodic images, with the electrons' permittivity of 4.7 to 4.8 that our DFT code gives in PBEsol.", "Counted from the valence band's top, as the known error's measurements of such crystals are too, a shift tells as much of that top as of the atom's charge. Counted from the Fermi level, as most spectra are, the line would lie higher by up to that top's real distance from the conduction band. The top is r²SCAN's, whose error differs between kinds of state, so a small shift between two crystals with unlike tops may be the functional's.", "The f states of Gd are treated as ordinary bands, without spin–orbit coupling or a correction for their correlation. If they lie at the valence band's top, the energy, which is counted from there, is less sure than usual.", "The sites of O are numbered as the structure lists them, and a value without a site is the mean over its atoms.", "A positive shift is a higher binding energy than the reference's. The initial-state part is from the level's depth in the ground state, and the screening part is positive where the hole is screened less well than in the reference. Satellites, vibrations and surfaces are left out.", "The level's depth is from the crystal's own cell, and the screening part from two runs of the supercell with the same settings, with the hole and without. There the hole's atom is a species of its own, and the others may have softer PAW files.", "The reference was calculated at its measured structure.", "The remaining notes are on the crystal's structure and ground state.", "The gap of an oxide of Zn, Cd, In or tetravalent Sn in r²SCAN is often half the real one.", "r²SCAN can choose the wrong magnetic order, or give one to a crystal that really has none."], "caution": "The crystal's structure or ground state is in some doubt; see the notes after the results.", "structure": {"cell": {"a": 6.358, "c": 12.344}, "sites": [["Gd", "2a", 0, 0, 0], ["Gd", "4b", "1/3", "2/3", 0.0363], ["In", "6c", 0.3335, 0, 0.2708], ["O", "2a", 0, 0, 0.3], ["O", "4b", "1/3", "2/3", 0.2452], ["O", "6c", 0.3065, 0, 0.101], ["O", "6c", 0.3611, 0, 0.4392]], "relaxed_in": "r²SCAN", "starting_structure": "a measured one from the Crystallography Open Database"}, "values": {"binding_energy_from_the_valence_band_top_eV": 527.78, "binding_energy_shift_eV": -2.22, "initial_state_part_eV": -3.56, "screening_part_eV": 1.34, "binding_energy_from_the_valence_band_top_by_site_eV": {"O1": 528.31, "O2": 528.23, "O3": 527.53, "O4": 527.55}, "binding_energy_shift_by_site_eV": {"O1": -1.69, "O2": -1.77, "O3": -2.47, "O4": -2.45}, "initial_state_part_by_site_eV": {"O1": -2.98, "O2": -3.04, "O3": -3.86, "O4": -3.8}, "screening_part_by_site_eV": {"O1": 1.29, "O2": 1.27, "O3": 1.38, "O4": 1.34}, "counted_from": "the valence band's top", "reference_counted_from": "the Fermi level"}, "ground_state": {"method": "r²SCAN", "program": "our DFT code", "energy_above_hull_meV_per_atom": 0, "magnetic_order": "ferrimagnetic", "kind_of_order_is_decided_in_this_method": false}, "notes_on_the_results": {"notes": ["The remaining notes are on the crystal's structure and ground state.", "Learned potentials relaxed some other structures of this formula and put them higher, and DFT didn't calculate them, so one may still be lower.", "The magnetic order is undecided, since the lowest states are too close to rank with confidence.", "The gap depends on the order: in r²SCAN and on the same k-points, another state, with opposed spins and no net moment, has a gap that is 0.12 eV wider."]}, "run_times": {"this_property": ["Our DFT code, PBEsol DFPT permittivity and Born charges with their ground state (30 atoms, 75 k-points, 144-point k-mesh for the field's response in a reduced basis, spin-polarised): 8.4 min on 16 vCPUs (AMD EPYC).", "pydefect, image-charge correction: 2 s on 4 vCPUs (AMD EPYC).", "Its runs, timed or not, include those on its reference."]}}